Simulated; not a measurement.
{"formula": "DyTaO4", "space_group": "P2/c", "property": "surface energy and band edges", "of": {"face": "(0 0 1)", "termination": "O, with O at 0.47 Å and DyTa at 1.27 Å beneath it as cut"}, "method": {"name": "r²SCAN on a slab, with HSE06 for the band edges that are marked so", "program": "our DFT code", "known_error": "In our tests on ten faces, ionisation energies were on average 0.4 eV off in HSE06 and 0.8 in r²SCAN, and up to 1.1 and 1.7 too low (MgO), and seven faces' affinities 0.3 and 0.4 eV off on average, and up to 0.9 and 1.2; the surface energy is untested."}, "notes": ["The band edges are the crystal's own, and leave out the face's states in the gap.", "The cut parts a slightly buckled plane of atoms, and a face that ends in the whole plane can have very different values.", "The cut breaks 14.4 Dy–O (2.29 to 2.33 Å) and 7.2 Ta–O (2.21 Å) bonds per nm², for the two new faces together.", "The band edges leave out the 4f levels of Dy, which may really lie in the gap and set the ionisation energy or the affinity.", "The slab is bare and stoichiometric. A learned potential (PET-OMat) chose its cut and starting positions, from which r²SCAN relaxed it, with its middle held. A reconstruction may have been missed.", "The values leave out spin–orbit coupling.", "The remaining notes are on the crystal's structure and ground state.", "Dy is calculated as trivalent, with its 4f electrons held in the core, so their moment and levels are left out. Its PAW file is pslibrary's, regenerated with an added f projector that was set by agreement with VASP.", "The gap in r²SCAN is usually too narrow, but the 4f levels that are left out, above all Pr's and Tb's, can really lie inside a wide gap, and make the real one narrower still.", "The ground state's values with spin–orbit coupling are our DFT code's without it, plus the changes that VASP finds in r²SCAN, since our DFT code can't add it with our PAW files that hold 4f electrons in the core."], "caution": "Some of these results are doubtful; see the notes after them.", "values": {"surface_energy_J_per_m2": 1.29, "ionisation_energy_eV": 7.91, "electron_affinity_eV": 3.34, "ionisation_energy_hse06_eV": 8.68, "electron_affinity_hse06_eV": 2.99, "gap_at_face_eV": 4.19, "filled_surface_states_above_valence_top_eV": 0.39, "tensile_surface_stress_averaged_over_directions_N_per_m": 3.2, "outer_atoms_move_out_from_slab_middle_A": {"O": -0.19}}, "structure": {"cell": {"a": 5.111, "b": 5.439, "c": 5.303, "beta": 96.5}, "sites": [["Dy", "2e", 0, 0.2351, 0.25], ["Ta", "2f", 0.5, 0.6958, 0.25], ["O", "4g", 0.2512, 0.0822, 0.599], ["O", "4g", 0.2673, 0.438, 0.9904]], "relaxed_in": "r²SCAN", "starting_structure": "a calculated one from the Materials Project", "slab": {"atoms": 36, "thickness_A": 15.8, "surface_cell": {"a": 5.11, "b": 5.44, "gamma": 90.0}}}, "ground_state": {"method": "r²SCAN", "program": "our DFT code", "energy_above_hull_meV_per_atom": 0, "magnetic_order_without_4f_moments": "none"}, "notes_on_the_results": {"notes": ["The surface stress isn't converged with thickness: a thinner slab gives 3.8 N/m."]}, "run_times": {"this_property": ["The learned potential PET-OMat, first guess at the structure, which DFT may not use (12 atoms): 8 s on 4 vCPUs (AMD EPYC).", "The learned potential PET-OMat, screening and relaxations of candidate slabs, 3 runs (at most 128 atoms): from 59 s (1 face) to 7.3 min (12 faces) on 16 vCPUs, summing to 9.7 min.", "Our DFT code, r²SCAN relaxation in a fixed cell, 6 runs (cell with vacuum): from 25 s (24 atoms, 12 k-points, 6 steps) to 81 s (36 atoms, 12 k-points, 7 steps) on 16 vCPUs (Intel Xeon), summing to 4.5 min.", "Our DFT code, r²SCAN single point, 9 runs: from 11 s (12 atoms, 80 k-points) to 32 s (24 atoms, 16 k-points, cell with vacuum) on 4 vCPUs (Intel Xeon), summing to 3.0 min.", "Our DFT code, r²SCAN single point, 3 runs (cell with vacuum): from 16 s (72 atoms, 9 k-points) to 30 s (36 atoms, 16 k-points) on 16 vCPUs, summing to 70 s.", "Our DFT code, r²SCAN single point with band energies, 3 runs (cell with vacuum): from 37 s (36 atoms, 16 k-points, bands at 38 k-points) to 44 s (72 atoms, 9 k-points, bands at 20 k-points) on 16 vCPUs (Intel Xeon), summing to 2.1 min.", "Our DFT code, r²SCAN single point with band energies, 2 runs (12 atoms, bands at 1 k-point): 8 s (40 k-points) and 9 s (54 k-points) on 4 vCPUs (Intel Xeon).", "Our DFT code, HSE06 single point with band energies (12 atoms, 40 k-points, bands at 4 k-points): 92 s on 16 vCPUs (Intel Xeon).", "Our DFT code, HSE06 single point, 3 runs (cell with vacuum): from 2.6 min (24 atoms, 9 k-points) to 12 min (48 atoms, 4 k-points) on 16 vCPUs, summing to 21 min.", "Together these used 11 vCPU-hours.", "These runs were for 3 cuts of its faces together."]}}